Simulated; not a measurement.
{"formula": "Na2Se2", "space_group": "P6_3/mmc", "property": "shifts of the vibrations at Γ with pressure", "method": {"name": "harmonic modes at Γ, from force constants by displacements in r²SCAN+rVV10, in cells with 2% less and more volume, with the shape and atoms relaxed", "program": "The DFT code, with our own scripts for the modes and their slopes", "known_error": "In our tests on 14 insulators without moments, half of 62 measured slopes, all under 10 cm⁻¹ per GPa, were met within 0.4, and nine in ten within 1.1."}, "notes": ["A Grüneisen parameter is −d ln ν/d ln V, and a slope is that times the frequency over the bulk modulus, both at zero pressure and 0 K.", "Under 50 cm⁻¹ neither a Grüneisen parameter nor a slope counts as a value, since a small error in the forces can change them much.", "In our tests, two codes' Grüneisen parameters differed by up to 0.15 for lines above 170 cm⁻¹, and mostly by up to 0.4 for those from 90 to 150, and none under 90 was compared. For a line near 90 cm⁻¹ that pressure softens fast, they were −5.9 and −4.4.", "Polar modes are taken at their transverse frequencies."], "caution": "The crystal's structure or ground state is in some doubt; see the notes after the results.", "values": {"highest_mode_slope_cm-1_per_GPa": 2.9, "highest_mode_gruneisen_parameter": 0.31, "least_gruneisen_parameter_of_modes_from_50_cm-1": 0.27, "modes": [{"frequency_cm-1": 47, "symmetry": "E2g", "allowed_in": "Raman", "gruneisen_parameter": null, "slope_cm-1_per_GPa": null, "kinetic_energy_and_motion": "Se 87%; shifts Se₂ groups"}, {"frequency_cm-1": 55, "symmetry": "E2u", "allowed_in": "neither Raman nor infrared", "gruneisen_parameter": 1.3, "slope_cm-1_per_GPa": 2.8, "kinetic_energy_and_motion": "Se 82%, Na 18%; turns Se₂ groups"}, {"frequency_cm-1": 80, "symmetry": "B1g", "allowed_in": "neither Raman nor infrared", "gruneisen_parameter": 2.0, "slope_cm-1_per_GPa": 6.1, "kinetic_energy_and_motion": "Se 90%; shifts Se₂ groups"}, {"frequency_cm-1": 82, "symmetry": "E1g", "allowed_in": "Raman", "gruneisen_parameter": 1.3, "slope_cm-1_per_GPa": 4.1, "kinetic_energy_and_motion": "Se 100%; turns Se₂ groups"}, {"frequency_cm-1": 116, "symmetry": "A2u", "allowed_in": "infrared", "gruneisen_parameter": 2.1, "slope_cm-1_per_GPa": 9.2, "kinetic_energy_and_motion": "Na 77%, Se 23%"}, {"frequency_cm-1": 150, "symmetry": "B1g", "allowed_in": "neither Raman nor infrared", "gruneisen_parameter": 1.0, "slope_cm-1_per_GPa": 5.9, "kinetic_energy_and_motion": "Na 90%"}, {"frequency_cm-1": 159, "symmetry": "E1u", "allowed_in": "infrared", "gruneisen_parameter": 2.3, "slope_cm-1_per_GPa": 14.0, "kinetic_energy_and_motion": "Na 91%"}, {"frequency_cm-1": 162, "symmetry": "B2u", "allowed_in": "neither Raman nor infrared", "gruneisen_parameter": 1.1, "slope_cm-1_per_GPa": 6.6, "kinetic_energy_and_motion": "Na 100%"}, {"frequency_cm-1": 164, "symmetry": "E2u", "allowed_in": "neither Raman nor infrared", "gruneisen_parameter": 2.2, "slope_cm-1_per_GPa": 13.8, "kinetic_energy_and_motion": "Na 82%, Se 18%"}, {"frequency_cm-1": 169, "symmetry": "A2u", "allowed_in": "infrared", "gruneisen_parameter": 1.1, "slope_cm-1_per_GPa": 6.9, "kinetic_energy_and_motion": "Na 100%"}, {"frequency_cm-1": 191, "symmetry": "E1u", "allowed_in": "infrared", "gruneisen_parameter": 1.48, "slope_cm-1_per_GPa": 10.7, "kinetic_energy_and_motion": "Na 87%"}, {"frequency_cm-1": 191, "symmetry": "E2g", "allowed_in": "Raman", "gruneisen_parameter": 1.47, "slope_cm-1_per_GPa": 10.7, "kinetic_energy_and_motion": "Na 87%"}, {"frequency_cm-1": 245, "symmetry": "B2u", "allowed_in": "neither Raman nor infrared", "gruneisen_parameter": 0.27, "slope_cm-1_per_GPa": 2.5, "kinetic_energy_and_motion": "Se 100%; stretches Se–Se"}, {"frequency_cm-1": 252, "symmetry": "A1g", "allowed_in": "Raman", "gruneisen_parameter": 0.31, "slope_cm-1_per_GPa": 2.9, "kinetic_energy_and_motion": "Se 100%; stretches Se–Se"}], "bulk_modulus_GPa": 26, "percent_change_of_axes_for_1_percent_of_volume": {"a": 0.31, "c": 0.38}}, "structure": {"cell": {"a": 4.626, "c": 10.668}, "sites": [["Na", "2a", 0, 0, 0], ["Na", "2c", "1/3", "2/3", 0.25], ["Se", "4f", "1/3", "2/3", 0.6354]], "relaxed_in": "r²SCAN+rVV10", "starting_structure": "a calculated one from the Materials Project"}, "ground_state": {"method": "r²SCAN+rVV10", "program": "dft", "energy_above_hull_meV_per_atom": 0, "magnetic_order": "none"}, "notes_on_the_results": {"notes": ["A separate calculation of its harmonic spectrum, by frozen waves, found no imaginary mode at its own wavevectors.", "The remaining notes are on the crystal's structure and ground state.", "Only estimates put some other structures of this formula higher, so one may still be lower. They rest partly on a stored DFT result in the DFT code's r²SCAN, shifted by a fit to the scale of the DFT code's r²SCAN+rVV10, and partly on a structure that a learned potential relaxed, and DFT didn't.", "At its size, the gap in r²SCAN+rVV10 is typically 20 to 40% too narrow, by our tests, and can be under half the real one."]}, "run_times": {"this_property": ["r²SCAN+rVV10 relaxation in a fixed cell, 5 runs (8 atoms, 256 k-points): from 6 s (1 step) to 9 s (3 steps) on 16 vCPUs (AMD EPYC), summing to 39 s.", "r²SCAN+rVV10 finite-difference Γ-point phonons with their ground state, 4 runs (8 atoms): from 37 s to 88 s (both of those: 605 k-points) on 16 vCPUs, summing to 3.5 min.", "Together these used 67 vCPU-minutes."]}}